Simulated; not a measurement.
{"formula": "BaLaFe2O6", "space_group": "P4/mmm", "property": "magnetic moments under pressure", "method": {"name": "r²SCAN+U (U = 2.5 eV on Fe), from cells of slightly less and more volume with the shape and atoms relaxed, at 0 K", "program": "dft", "known_error": "In our tests of r²SCAN on three strongly magnetic metals, the net moment's fall with pressure was within 12% of the measured one in two of them, but three times too small in YFe₂, and in 29 crystals whose d ln m/d ln V was 1 or more, another meta-GGA found no magnetic order in half, and typically differed by a factor of two in the rest."}, "notes": ["The remaining notes are on the crystal's structure and ground state.", "r²SCAN+U can choose the wrong magnetic order, or give one to a crystal that really has none."], "caution": "The crystal's structure or ground state is in some doubt; see the notes after the results.", "structure": {"cell": {"a": 3.944, "c": 7.843}, "sites": [["Ba", "1a", 0, 0, 0], ["La", "1b", 0, 0, 0.5], ["Fe", "2h", 0.5, 0.5, 0.2504], ["O", "1c", 0.5, 0.5, 0], ["O", "1d", 0.5, 0.5, 0.5], ["O", "4i", 0, 0.5, 0.2696]], "relaxed_in": "r²SCAN+U (U = 2.5 eV on Fe)", "starting_structure": "a guess, made by putting other elements into another crystal's structure, and relaxing or resizing it with learned potentials"}, "values": {"log_moment_slope_with_log_volume": 0.11, "hydrostatic_bulk_modulus_GPa": 173}, "ground_state": {"method": "r²SCAN+U", "program": "dft", "energy_above_hull_meV_per_atom": 5, "magnetic_order": "antiferromagnetic"}, "notes_on_the_results": {"notes": ["With 2% less and more volume (steps of 0.02 in ln V), and the shape and atoms relaxed, in the same magnetic order, the pressure changes by +3.61 and −3.30 GPa, which is a bulk modulus of 173 GPa. Each 1% of volume changes a by 0.34% and c by 0.32%.", "The integral of the spin density's size, which is 0.89 μB per atom, changes by −0.22% when squeezed and by +0.22% when stretched, so d ln m/d ln V is 0.11.", "The remaining notes are on the crystal's structure and ground state.", "The Fe ions lie on a symmetry axis and, by a rough count from the net moment, may have their d level partly filled, and no run started from a Jahn–Teller distortion that alternates from ion to ion. So r²SCAN+U could have missed a gap that needs such a distortion, or an order of the orbitals or charges.", "The crystal comes out as a metal with its U, which suits insulators: a U favours moments, and an order of charges or orbitals that would open a gap can be missed."]}, "run_times": {"this_property": ["r²SCAN+U relaxation in a fixed cell, 7 runs (20 atoms, 392 k-points, spin-polarised): from 20 s (1 step) to 35 s (4 steps) on 16 vCPUs (AMD EPYC), summing to 3.3 min."]}}